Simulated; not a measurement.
{"material": "amorphous Al₂O₃", "defect": "As in place of O", "method": "These results are calculated by density functional theory, in the hybrid HSE06 unless a key names another functional. The film is modelled by 6 periodic cells, with no surface, which were chosen from 8 for a low energy and a wide gap. First the learned potential PET-MAD-S 1.6 quenched them from the melt at about 60 K/ps, with springs to keep hot anions from pairing. r²SCAN then aged each by keeping whichever of over 100 local disturbances lowered it, and r²SCAN+rVV10 relaxed it to zero stress. Plain r²SCAN then relaxed its atoms once more. Each site is a random O atom of a cell. The film only relaxes about the defect, and isn't melted or annealed with it, so an impurity that was there during growth may be bonded otherwise. Our plane-wave PAW DFT code relaxed each charge at fixed volume and spin, first in r²SCAN (500 eV) from distorted starts and from the neighbouring charges' structures, and then in HSE06 (450 eV) from the best of those, at the k-point (¼, ¼, ¼), with Γ too for the band edges. Spin–orbit coupling and zero-point motion are left out. Charged cells have Kumagai and Oba's correction, and vertical levels that of Gake et al., both in our own code, with the film's dielectric constants from perturbation theory in r²SCAN, at Γ in one to three of its cells.", "known_error": "In our tests, mostly on vacancies, H and main-group guests in oxides and nitrides, a site's thermodynamic level in HSE06 moved by 0.05 eV in VASP at the same structures (root mean square), by 0.2 in a cell four times as large, and by 0.2 with 60% more starts, which moved a mean of six sites by 0.1. Most hardly moved, and a few by 1 eV or more. Those starts moved HSE06's vertical levels by 0.4 eV, and formation energies in both HSE06 and r²SCAN by 0.2, apart from two sites in Si₃N₄. Where we compared them, HSE06's gaps of such cells lay from about 1.5 eV under measured ones (SiO₂ and AlN) to about 1 over (Nb₂O₅), so whether a level near an edge is in a real film's gap isn't settled.", "check_against_measurements": "In HSE06, eleven vertical levels in amorphous oxides were 0.9 eV from measured absorption, photoemission and detrapping energies (root mean square), which misses our bar of 0.6, though an absorption also has the attraction that these leave out. The error in a change was 1.2 eV, against 2.1 for predicting none. HSE06's thermodynamic levels in two silicate glasses failed against redox potentials in melts: under 80% of pairs were in order, and changes were worse than predicting none. A melt compensates each charge and these cells don't, and the errors follow the defect's charge, by about 1 eV for each unit.", "definitions": "A level is the Fermi level at which two relaxed charges are equal in energy, whatever barrier lies between them. A vertical level keeps the atoms of its first charge, and has no attraction between electron and hole. Each method's edges are its own highest filled and lowest empty levels of the same cell with nothing added. They can be tail states, and they and the film's own traps can lie on the miscoordinated atoms that a fast quench leaves. U is the level at which a charge gains an electron less that at which it loses one. It is given only at sites where every carrier is on or beside the defect, so its mean needn't be the difference of the mean levels. A carrier counts as spread if under about half of it lies in a sphere of 15 atoms' volume. So small a cell can't hold a shallow, hydrogen-like state. A state with no unpaired electron is spin-restricted. Each method has its own state of each charge, which is the lowest that it found, except that one with a spread carrier has to be 0.7 eV lower to count, and one with a carrier trapped elsewhere 0.5 eV. Charges that weren't tried can be lower, as the film itself can trap further carriers. A bond is any contact within 0.45 Å of the covalent radii's sum that no third atom bridges at over 80°. Formation energies have the Fermi level at the method's own valence edge, and exchange atoms with black As and O₂ molecules. They leave out what the glass itself gained, where undoing the defect shows a gain. An atom's spin or share is that in its Voronoi cell.", "charges_tried": ["+1", "0", "−1"], "site": "2 of 6", "place_angstrom": [10.49, 9.99, 7.86], "bonds_of_the_O_that_was_there_in_r2scan": "Al at 1.73, Al at 1.74, Al at 2.27 Å", "the_host_cells_atoms_by_number_of_bonds_in_r2scan": {"Al": {"4": 15, "5": 23, "6": 6}, "O": {"3": 53, "4": 13}}, "structure_before_relaxing_made_from_the_r2scan_host": {"lattice_angstrom": [[10.613, 0.201, -0.081], [0.205, 10.437, 0.081], [-0.082, 0.079, 10.507]], "positions_angstrom": {"Al1": [0.09, 1.56, 0.84], "Al2": [10.36, 4.73, 2.03], "Al3": [6.08, 9.12, 5.41], "Al4": [9.08, 7.19, 0.72], "Al5": [10.92, 10.19, 6.19], "Al6": [1.1, 4.56, 4.69], "Al7": [6.62, 8.23, 0.24], "Al8": [9.06, 8.56, 5.36], "Al9": [1.17, 6.33, 0.69], "Al10": [4.14, 3.89, 6.07], "Al11": [7.08, 5.2, 1.77], "Al12": [8.58, 2.74, 2.85], "Al13": [2.58, 0.48, 10.49], "Al14": [9.51, 4.34, 10.03], "Al15": [2.22, 7.5, 3.26], "Al16": [2.23, 0.08, 2.8], "Al17": [2.49, 2.92, 2.47], "Al18": [5.13, 1.25, 6.06], "Al19": [7.21, 7.86, 8.08], "Al20": [0.53, 5.56, 7.91], "Al21": [8.42, 10.6, 7.16], "Al22": [1.73, 3.21, 9.79], "Al23": [7.7, 0.56, 4.2], "Al24": [4.94, 3.39, 0.65], "Al25": [4.23, 6.46, 1.15], "Al26": [4.42, 6.78, 4.52], "Al27": [8.57, 10.39, 1.24], "Al28": [3.4, 0.84, 7.99], "Al29": [3.11, 9.39, 5.75], "Al30": [7.22, 7.48, 3.51], "Al31": [3.38, 5.25, 9.05], "Al32": [4.31, 8.61, 8.99], "Al33": [5.32, 0.55, 1.58], "Al34": [9.28, 2.84, 5.79], "Al35": [1.35, 7.0, 5.89], "Al36": [0.6, 8.96, 0.97], "Al37": [8.89, 1.88, 8.99], "Al38": [0.77, 8.59, 8.83], "Al39": [8.07, 4.79, 7.88], "Al40": [5.87, 0.5, 9.29], "Al41": [1.98, 2.05, 5.36], "Al42": [5.67, 2.74, 3.42], "Al43": [5.21, 6.2, 7.2], "Al44": [8.29, 5.3, 4.63], "O45": [8.32, 8.74, 7.01], "O46": [2.55, 9.13, 3.89], "O47": [5.61, 7.96, 4.1], "O48": [4.9, 7.86, 0.37], "O49": [7.68, 9.16, 4.2], "O50": [2.32, 1.61, 3.64], "O51": [1.3, 4.11, 2.92], "O52": [4.42, 4.56, 7.69], "O53": [2.65, 3.84, 5.13], "O54": [8.09, 3.51, 9.12], "O55": [4.93, 5.49, 5.53], "O56": [3.56, 0.18, 1.6], "O57": [6.92, 5.65, 3.52], "O58": [7.93, 7.68, 9.81], "O59": [6.89, 6.04, 7.9], "O60": [4.64, 10.19, 5.4], "O61": [0.76, 0.08, 1.77], "O62": [8.58, 7.0, 4.72], "O63": [9.1, 1.82, 7.19], "O64": [3.36, 1.94, 6.51], "O65": [9.35, 4.43, 3.54], "O66": [6.83, 9.94, 0.89], "O67": [7.57, 0.63, 8.7], "O68": [8.4, 4.39, 6.17], "O69": [5.33, 2.82, 5.15], "O70": [6.1, 9.01, 8.99], "O71": [10.71, 7.76, 10.08], "O72": [4.14, 6.87, 8.51], "O73": [3.13, 7.54, 5.64], "O74": [3.75, 6.57, 2.88], "O75": [10.49, 2.8, 9.6], "O76": [10.85, 8.54, 5.49], "O77": [1.85, 2.16, 0.93], "O78": [9.48, 8.92, 1.32], "O79": [8.15, 2.31, 4.53], "O80": [1.4, 6.33, 4.22], "O81": [1.78, 4.55, 8.55], "O82": [2.77, 6.14, 10.64], "O83": [0.5, 5.4, 6.19], "O84": [0.35, 2.83, 5.37], "O85": [1.73, 7.82, 1.67], "O86": [5.88, 7.9, 6.69], "O87": [1.59, 0.27, 5.76], "O88": [7.36, 7.29, 1.71], "O89": [10.36, 6.49, 1.81], "O90": [0.6, 4.6, 0.35], "O91": [8.48, 0.91, 2.59], "O92": [5.16, 1.19, 7.84], "O93": [9.6, 5.42, 8.55], "O94": [9.32, 0.88, 0.03], "O95": [9.36, 10.47, 5.44], "O96": [4.26, 3.12, 2.33], "O97": [1.21, 7.22, 7.77], "O98": [6.96, 3.41, 2.33], "O99": [9.81, 3.02, 1.61], "O100": [6.74, 0.37, 5.86], "O101": [2.28, 1.61, 9.1], "O102": [5.49, 5.13, 0.93], "O103": [5.94, 1.0, 3.18], "O104": [5.6, 1.76, 0.26], "O105": [8.56, 5.19, 0.74], "O106": [3.3, 9.5, 7.62], "O107": [3.5, 3.78, 10.14], "O108": [4.25, 10.33, 9.73], "O109": [1.6, 9.6, 10.1], "As110": [10.49, 9.99, 7.86]}}, "gap_in_hse06_ev": 5.55, "gap_in_r2scan_ev": 4.45, "levels": [{"charges": "+1/0", "above_valence_edge_in_hse06_ev": 2.63, "below_conduction_edge_in_hse06_ev": 2.92, "above_valence_edge_in_r2scan_ev": 1.64}, {"charges": "0/−1", "above_valence_edge_in_hse06_ev": 3.58, "below_conduction_edge_in_hse06_ev": 1.97, "above_valence_edge_in_r2scan_ev": 2.76}], "vertical_levels": [{"from_charge": "+1", "to_charge": "0", "above_valence_edge_in_hse06_ev": 5.45, "below_conduction_edge_in_hse06_ev": 0.11}, {"from_charge": "0", "to_charge": "+1", "above_valence_edge_in_hse06_ev": 0.87, "below_conduction_edge_in_hse06_ev": 4.68}, {"from_charge": "0", "to_charge": "−1", "above_valence_edge_in_hse06_ev": 4.66, "below_conduction_edge_in_hse06_ev": 0.89}, {"from_charge": "−1", "to_charge": "0", "above_valence_edge_in_hse06_ev": 2.5, "below_conduction_edge_in_hse06_ev": 3.06}], "u_by_charge_in_hse06_ev": {"0": 0.95}, "states_in_hse06": [{"charge": "+1", "unpaired_electrons": 0, "carriers": "on or beside the defect", "lowest_of_the_charges_tried_at_fermi_levels": "below 2.63 eV", "formation_energy_in_r2scan_ev": 5.23, "correction_included_in_hse06_ev": 0.39, "bonds_of_the_added_As": "O at 1.95, Al at 2.38, Al at 2.51, Al at 2.74 Å", "new_bonds_between_anions": ["O101–As110 at 1.95 Å"], "other_minima": [{"uncorrected_energy_over_this_in_hse06_ev": 0.07, "unpaired_electrons": 0}, {"uncorrected_energy_over_this_in_hse06_ev": 0.53, "unpaired_electrons": 2, "carriers": "some away from the defect"}], "unpaired_electrons_tried_in_either_method": [0, 2], "starts": {"HSE06": 3, "r²SCAN": 18}, "largest_force_ev_per_angstrom": 0.028, "relaxed_positions_of_atoms_that_moved_over_0.15_angstrom": {"Al5": [10.94, 10.68, 6.06], "Al6": [1.06, 4.83, 4.49], "Al8": [9.08, 8.7, 5.57], "Al12": [8.52, 2.47, 2.69], "Al13": [2.59, 0.17, 10.55], "Al21": [8.1, 10.74, 7.19], "Al22": [1.64, 3.45, 9.98], "Al30": [7.34, 7.44, 3.61], "Al32": [4.22, 8.57, 9.2], "Al34": [9.12, 2.75, 5.8], "Al35": [1.28, 7.13, 5.86], "Al36": [0.62, 8.83, 0.71], "Al37": [8.73, 1.95, 9.06], "Al38": [1.41, 8.35, 8.78], "Al44": [8.65, 5.4, 4.72], "O45": [8.34, 8.91, 7.22], "O50": [2.16, 1.67, 3.55], "O51": [1.54, 4.38, 2.76], "O53": [2.39, 3.8, 5.17], "O57": [7.3, 5.59, 3.56], "O61": [1.06, 0.02, 1.22], "O62": [8.67, 7.11, 4.91], "O63": [8.62, 1.96, 7.24], "O65": [9.95, 4.66, 3.84], "O67": [7.52, 0.59, 8.85], "O69": [5.18, 2.82, 5.11], "O71": [10.97, 7.72, 9.93], "O76": [10.86, 8.79, 5.72], "O78": [9.53, 8.96, 1.09], "O80": [1.28, 6.57, 4.17], "O82": [2.81, 6.0, 10.68], "O84": [0.16, 2.01, 5.7], "O87": [1.77, 0.21, 5.67], "O91": [8.55, 0.69, 2.68], "O94": [9.07, 1.24, 0.27], "O95": [9.24, 10.57, 5.57], "O97": [1.41, 7.06, 7.66], "O99": [9.98, 2.99, 1.91], "O101": [1.85, 1.03, 9.03], "O108": [4.3, 10.56, 9.73], "O109": [2.53, 8.91, 10.02], "As110": [11.03, 10.71, 8.56]}}, {"charge": "0", "unpaired_electrons": 1, "carriers": "on or beside the defect", "lowest_of_the_charges_tried_at_fermi_levels": "above 2.63 eV and below 3.58 eV", "formation_energy_in_r2scan_ev": 6.88, "bonds_of_the_added_As": "Al at 2.37, Al at 2.40, Al at 2.73, Al at 2.75, Al at 2.79 Å", "atoms_with_most_spin": [{"atom": "As110", "spin": 0.73}], "other_minima": [{"uncorrected_energy_over_this_in_hse06_ev": 0.14, "unpaired_electrons": 1}], "unpaired_electrons_tried_in_either_method": [1], "starts": {"HSE06": 2, "r²SCAN": 14}, "largest_force_ev_per_angstrom": 0.046, "relaxed_positions_of_atoms_that_moved_over_0.15_angstrom": {"Al4": [9.29, 7.22, 0.63], "Al6": [0.89, 4.58, 4.63], "Al7": [6.75, 8.17, 0.37], "Al8": [8.97, 8.6, 5.5], "Al9": [1.23, 6.18, 0.72], "Al12": [8.55, 2.48, 2.75], "Al13": [2.62, 0.31, 10.52], "Al16": [2.26, 0.11, 2.63], "Al18": [4.99, 1.27, 6.01], "Al21": [8.2, 10.73, 7.15], "Al25": [4.27, 6.32, 1.26], "Al29": [2.98, 9.46, 5.54], "Al32": [4.32, 8.48, 9.55], "Al36": [0.77, 8.74, 0.48], "Al38": [1.82, 8.6, 8.37], "O45": [8.27, 8.86, 7.14], "O46": [2.42, 9.17, 3.73], "O48": [5.02, 7.77, 0.63], "O51": [1.41, 4.23, 2.87], "O57": [7.06, 5.57, 3.54], "O61": [1.1, -0.01, 1.12], "O62": [8.51, 7.04, 4.87], "O63": [8.85, 1.93, 7.18], "O65": [9.7, 4.65, 3.77], "O66": [6.91, 9.85, 1.05], "O70": [6.09, 8.93, 9.18], "O71": [10.81, 7.47, 10.02], "O73": [3.05, 7.63, 5.51], "O76": [10.77, 8.55, 5.64], "O78": [9.68, 8.97, 1.06], "O82": [2.86, 5.98, 10.73], "O87": [1.46, 0.3, 5.55], "O88": [7.52, 7.25, 1.78], "O91": [8.55, 0.69, 2.69], "O94": [9.08, 1.18, 0.21], "O97": [1.48, 7.07, 7.66], "O99": [10.01, 2.88, 1.92], "O101": [2.19, 1.45, 9.17], "O105": [8.68, 4.97, 0.85], "O106": [3.02, 9.56, 7.45], "O107": [3.61, 3.67, 10.06], "O109": [2.47, 8.93, 9.98], "As110": [10.55, 10.2, 8.56]}}, {"charge": "−1", "unpaired_electrons": 0, "lowest_of_the_charges_tried_at_fermi_levels": "above 3.58 eV", "formation_energy_in_r2scan_ev": 9.64, "correction_included_in_hse06_ev": 0.03, "bonds_of_the_added_As": "Al at 2.31, Al at 2.35, Al at 2.61, Al at 2.67, Al at 2.68 Å", "shortest_new_or_shortened_unbridged_contacts_between_the_films_cations": ["Al5–Al38 at 2.85 Å"], "other_minima": [{"uncorrected_energy_over_this_in_hse06_ev": 0.18, "unpaired_electrons": 0}], "unpaired_electrons_tried_in_either_method": [0], "starts": {"HSE06": 2, "r²SCAN": 10}, "largest_force_ev_per_angstrom": 0.044, "relaxed_positions_of_atoms_that_moved_over_0.15_angstrom": {"Al4": [9.27, 7.18, 0.6], "Al6": [0.91, 4.59, 4.63], "Al7": [6.73, 8.16, 0.34], "Al12": [8.54, 2.44, 2.68], "Al13": [2.61, 0.3, 10.48], "Al16": [2.24, 0.11, 2.6], "Al21": [8.26, 10.67, 7.18], "Al25": [4.27, 6.34, 1.25], "Al29": [2.99, 9.47, 5.52], "Al32": [4.3, 8.48, 9.5], "Al36": [0.72, 8.74, 0.38], "Al38": [1.75, 8.71, 8.33], "Al44": [8.44, 5.35, 4.66], "O45": [8.18, 8.8, 7.05], "O46": [2.43, 9.17, 3.71], "O48": [5.01, 7.79, 0.6], "O51": [1.43, 4.25, 2.87], "O57": [7.09, 5.56, 3.53], "O61": [1.09, 0.0, 1.1], "O63": [8.79, 1.94, 7.14], "O65": [9.74, 4.67, 3.78], "O66": [6.89, 9.85, 1.01], "O70": [6.08, 8.91, 9.14], "O71": [10.78, 7.41, 10.0], "O73": [3.07, 7.65, 5.51], "O76": [10.8, 8.57, 5.63], "O78": [9.64, 8.95, 1.02], "O82": [2.85, 6.0, 10.73], "O87": [1.46, 0.29, 5.52], "O88": [7.49, 7.24, 1.76], "O91": [8.54, 0.66, 2.67], "O94": [9.07, 1.21, 0.22], "O97": [1.51, 7.12, 7.67], "O99": [10.01, 2.89, 1.91], "O105": [8.67, 5.0, 0.83], "O106": [3.04, 9.58, 7.43], "O107": [3.62, 3.71, 10.07], "O109": [2.45, 8.93, 9.94], "As110": [10.52, 10.27, 8.56]}}]}